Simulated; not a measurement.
{"formula": "Ag3BiO4", "space_group": "P-43n", "property": "relaxed structure and formation energy", "method": {"name": "r²SCAN", "program": "dft", "known_error": "On oxides and halides in our tests, it missed measured formation enthalpies by 0.07 eV per atom and volumes by 1% on average. Its competing phases and elements may have used any of our builds. Put on one zero, their energies agreed within 0.13 meV per atom in nine of ten, but about one magnetic run in fifty ended in another state."}, "notes": ["A learned potential took the relaxation's first steps, and DFT finished it. No distortion of lower symmetry was looked for, except any that an order of spins or orbitals brings, so the crystal may be unstable against one.", "The values with spin–orbit coupling rest on a further run, with no atom moved. All the others leave it out. In our tests on four compounds of Pb, formation energies lay 0.12 eV per atom below measured enthalpies on average without the coupling, and 0.03 below with it.", "The hull is built from a list of measured and predicted phases of these elements, in the same method. Most of those were relaxed by a learned potential and then loosely by DFT, which in a few left the potential's cell as it was.", "In our tests the cohesive energies of 22 transition metals missed by 0.4 eV per atom on average, and a compound carries its elements' errors in proportion.", "Without spin–orbit coupling, which lowers free atoms of Tl, Pb, Bi and Po, the cohesive energy is too high.", "The states at the Fermi level are averaged over about 0.1 eV.", "The formation energy is relative to fcc Ag, rhombohedral Bi and O₂ molecules.", "Our list of phases has no other structure of this formula, so none was compared."], "values": {"formation_energy_eV_per_atom": -0.422, "energy_above_hull_meV_per_atom": 98, "cohesive_energy_eV_per_atom": 3.2, "band_gap_eV": 0.0, "states_at_fermi_level_per_eV_per_atom": 0.47, "unenhanced_sommerfeld_coefficient_mJ_per_K2_per_mol_of_atoms": 1.11, "density_g_per_cm3": 8.59, "volume_Å3_per_atom": 14.42, "magnetic_order": "none", "formation_energy_with_spin_orbit_eV_per_atom": -0.368, "band_gap_with_spin_orbit_eV": 0.0, "states_at_fermi_level_with_spin_orbit_per_eV_per_atom": 0.47, "dimensions_of_bonding": 3, "is_polar": false, "nearest_neighbours_Å": {"Ag–O": 2.19, "Bi–O": 2.35}, "neighbours": {"Ag": "4 O at 2.19 Å and 2 Ag at 3.07 Å [AgO₄ square]", "Bi": "8 O (4 at 2.35 and 4 at 2.96 Å) [BiO₄ tetrahedron]", "O": "3 Ag at 2.19 Å and 2 Bi at 2.35 and 2.96 Å"}, "shortest_distances_of_other_pairs_Å": {"Ag–Bi": 3.43}, "lowest_mixture_of_other_formulas": [{"formula": "Ag2BiO3", "space_group": "Pnn2", "share_of_atoms": 0.75, "formation_energy_eV_per_atom": -0.641, "structure_is_from": "the Materials Project"}, {"formula": "AgO", "space_group": "P2_1/c", "share_of_atoms": 0.25, "formation_energy_eV_per_atom": -0.156, "structure_is_from": "the Materials Project"}], "energy_above_that_mixture_meV_per_atom": 98}, "structure": {"cell": {"a": 6.133}, "sites": [["Ag", "6c", 0.25, 0.5, 0], ["Bi", "2a", 0, 0, 0], ["O", "8e", 0.2209, 0.2209, 0.2209]], "relaxed_in": "r²SCAN", "before_relaxation": {"source": "a guess, made by putting other elements into another crystal's structure, and relaxing or resizing it with learned potentials", "space_group": "P-43n", "cell": {"a": 6.136}, "sites": [["Ag", "6c", 0.25, 0.5, 0], ["Bi", "2a", 0, 0, 0], ["O", "8e", 0.2184, 0.2184, 0.2184]]}}, "notes_on_the_results": {"notes": ["Through its 4 O, Ag shares edges with 4 Bi, and corners with 8 Ag (Ag–O–Ag 118°). Through its 8 O, Bi shares edges with 12 Ag, and corners with 8 Bi.", "The relaxed crystal is itself among the listed phases, one built by analogy with a form of Ag₃PO₄.", "No lower state came from starting with parallel or opposed spins. The relaxation ended with a net 0.42 μB in its cell of 16 atoms, which counts as only a trace, so the final run had no spin."]}, "run_times": {"relaxation_and_ground_state": ["The learned potential PET-MAD, first guess at the structure, which DFT may not use (16 atoms): 13 s on 4 vCPUs (Intel Xeon).", "r²SCAN single point, 8 runs (16 atoms): from 10 s (108 k-points, light settings) to 21 s (54 k-points, spin-polarised) on 4 vCPUs, summing to 2.2 min.", "r²SCAN single point, 8 runs (spin-polarised, light settings): from 18 s to 63 s (both of those: 32 atoms, 54 k-points) on 16 vCPUs, summing to 3.5 min.", "r²SCAN relaxation (16 atoms, 256 k-points, spin-polarised, 5 steps): 21 s on 16 vCPUs (AMD EPYC).", "r²SCAN single point, 2 runs (16 atoms, 5×5×5 k-mesh, spin-polarised, light settings): 57 to 98 s each on 4 vCPUs.", "r²SCAN single point with band energies, 2 runs (16 atoms, 256 k-points, bands at 72 k-points): 13 to 18 s each on 16 vCPUs (AMD EPYC).", "r²SCAN single point with density of states (16 atoms, 5×5×5 k-mesh, 10×10×10 k-mesh for the density of states): 21 s on 4 vCPUs (AMD EPYC).", "r²SCAN+SOC single point with density of states (16 atoms, 5×5×5 k-mesh, 10×10×10 k-mesh for the density of states): 31 s on 16 vCPUs (AMD EPYC).", "Together these used 1.7 vCPU-hours."]}}